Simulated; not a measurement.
{"series": "Dopants on 1.56% of the P sites of GaP (3.9×10²⁰ cm⁻³)", "what_changes": "the dopant", "about": "These values are gathered from the members' own records, and the series may have further members that aren't given here. A pair of members is compared in the methods that have both. The methods disagree on it if two put it in opposite orders, each by more than any stated margin, and it's otherwise too close to tell if one is within that margin. Signs are counted likewise. A percentage is null where the mean size is within the margin. Agreement between methods doesn't show that they're right.", "quantities": [{"quantity": "free electrons for each dopant, with holes negative", "methods_and_checks": ["Plane-wave PAW calculations in VASP 6.6.1 (our patched build) of ordered supercells with the undoped lattice, on r²SCAN's structures (with rVV10 in a layered host), with no spin–orbit coupling. Our own script unfolds their bands onto the host's."], "members": [{"member": "C", "r²SCAN": -1.0, "TASK": -1.0, "LAK": -1.0}, {"member": "O", "note": "In TASK it has a moment. In TASK other states lie between the host's edges, so the cell's own gap is narrower.", "r²SCAN": 0.0, "TASK": 0.0, "LAK": 0.0}, {"member": "Si", "r²SCAN": -1.0, "TASK": -1.0, "LAK": -1.0}, {"member": "S", "r²SCAN": 1.0, "TASK": 1.0, "LAK": 1.0}, {"member": "Ge", "note": "In LAK its carriers are neither clearly free nor clearly bound. In LAK a band edge isn't well defined. In r²SCAN and TASK it mixes so much with the band that its mass is rough.", "r²SCAN": -1.0, "TASK": -1.0}, {"member": "Se", "r²SCAN": 1.0, "TASK": 1.0, "LAK": 1.0}, {"member": "Te", "r²SCAN": 1.0, "TASK": 1.0, "LAK": 1.0}], "agreement": {"margin": 0.15, "all methods": {"on_each_member's_sign": {"agree": 6, "disagree": 0, "too_close_to_tell": 1}, "on_each_pair's_order": {"agree": 15, "disagree": 0, "too_close_to_tell": 6}}, "TASK against r²SCAN": {"on_each_member's_sign": {"agree": 6, "disagree": 0, "too_close_to_tell": 1}, "on_each_pair's_order": {"agree": 15, "disagree": 0, "too_close_to_tell": 6}, "mean_difference": 0.0, "mean_absolute_difference_as_percent_of_the_mean_size": 0.0, "mean_absolute_difference_in_changes_between_members_as_percent_of_their_mean_size": 0.0}, "LAK against r²SCAN": {"on_each_member's_sign": {"agree": 5, "disagree": 0, "too_close_to_tell": 1}, "on_each_pair's_order": {"agree": 11, "disagree": 0, "too_close_to_tell": 4}, "mean_difference": 0.0, "mean_absolute_difference_as_percent_of_the_mean_size": 0.0, "mean_absolute_difference_in_changes_between_members_as_percent_of_their_mean_size": 0.0}}}, {"quantity": "the change in the gap between the host's band edges, at the undoped lattice, in eV", "methods_and_checks": ["Plane-wave PAW calculations in VASP 6.6.1 (our patched build) of ordered supercells with the undoped lattice, on r²SCAN's structures (with rVV10 in a layered host), with no spin–orbit coupling. Our own script unfolds their bands onto the host's. None of these functionals has the carriers' dynamical screening, which narrows a real doped crystal's gap, and only the hybrid has part of their exchange. The gap's narrowing by carriers missed our check: for Si in β-Ga₂O₃ and Zn in GaAs, HSE06 gave only about 12% of that inferred from measurements, and the meta-GGAs about 5%. For 11 isovalent dopants in tetrahedral hosts and In₂O₃, HSE06's change of gap, with the lattice free, always had the measured sign, and a median error of 0.02 eV, or 18% (15 to 34% in the meta-GGAs). It missed our check on the differences between one host's dopants. The array's shape matters. For 147 dopants in two shapes of cell, scaled to one concentration, r²SCAN's change of gap differed by a median of 0.012 eV (28% of it), and for one in ten by over 0.04 eV, or more than its own size. The edges are the host's own, at Γ and at 0.86 of the way from Γ to X, and each is the mean of any states that the dopant splits, at one k-point of the cell. Its own states, a split-off one or another valley may lie further into the gap."], "members": [{"member": "C", "r²SCAN": 0.0, "TASK": -0.003, "LAK": -0.003}, {"member": "O", "note": "In TASK it has a moment. In TASK other states lie between the host's edges, so the cell's own gap is narrower.", "r²SCAN": 0.061, "TASK": 0.058, "LAK": 0.058}, {"member": "Si", "r²SCAN": -0.093, "TASK": -0.106, "LAK": -0.104}, {"member": "S", "r²SCAN": -0.008, "TASK": -0.012, "LAK": -0.008}, {"member": "Ge", "note": "In LAK its carriers are neither clearly free nor clearly bound. In LAK a band edge isn't well defined. In r²SCAN and TASK it mixes so much with the band that its mass is rough.", "r²SCAN": -0.122, "TASK": -0.139}, {"member": "Se", "r²SCAN": -0.011, "TASK": -0.018, "LAK": -0.01}, {"member": "Te", "r²SCAN": -0.022, "TASK": -0.034, "LAK": -0.023}], "agreement": {"margin": 0.01, "all methods": {"on_each_member's_sign": {"agree": 4, "disagree": 0, "too_close_to_tell": 3}, "on_each_pair's_order": {"agree": 18, "disagree": 0, "too_close_to_tell": 3}}, "TASK against r²SCAN": {"on_each_member's_sign": {"agree": 5, "disagree": 0, "too_close_to_tell": 2}, "on_each_pair's_order": {"agree": 19, "disagree": 0, "too_close_to_tell": 2}, "mean_difference": -0.00843, "mean_absolute_difference_as_percent_of_the_mean_size": 18.6, "mean_absolute_difference_in_changes_between_members_as_percent_of_their_mean_size": 9.3}, "LAK against r²SCAN": {"on_each_member's_sign": {"agree": 3, "disagree": 0, "too_close_to_tell": 3}, "on_each_pair's_order": {"agree": 12, "disagree": 0, "too_close_to_tell": 3}, "mean_difference": -0.00283, "mean_absolute_difference_as_percent_of_the_mean_size": 9.7, "mean_absolute_difference_in_changes_between_members_as_percent_of_their_mean_size": 8.5}}}, {"quantity": "the change in the gap once the lattice is free, in eV", "methods_and_checks": ["Plane-wave PAW calculations in VASP 6.6.1 (our patched build) of ordered supercells with the undoped lattice, on r²SCAN's structures (with rVV10 in a layered host), with no spin–orbit coupling. Our own script unfolds their bands onto the host's. None of these functionals has the carriers' dynamical screening, which narrows a real doped crystal's gap, and only the hybrid has part of their exchange. The gap's narrowing by carriers missed our check: for Si in β-Ga₂O₃ and Zn in GaAs, HSE06 gave only about 12% of that inferred from measurements, and the meta-GGAs about 5%. For 11 isovalent dopants in tetrahedral hosts and In₂O₃, HSE06's change of gap, with the lattice free, always had the measured sign, and a median error of 0.02 eV, or 18% (15 to 34% in the meta-GGAs). It missed our check on the differences between one host's dopants. The array's shape matters. For 147 dopants in two shapes of cell, scaled to one concentration, r²SCAN's change of gap differed by a median of 0.012 eV (28% of it), and for one in ten by over 0.04 eV, or more than its own size. The edges are the host's own, at Γ and at 0.86 of the way from Γ to X, and each is the mean of any states that the dopant splits, at one k-point of the cell. Its own states, a split-off one or another valley may lie further into the gap. To that is added the undoped host's change of gap, in r²SCAN, under the strain that would free the doped cell."], "members": [{"member": "C", "r²SCAN": -0.013, "TASK": -0.015, "LAK": -0.016}, {"member": "O", "note": "In TASK it has a moment. In TASK other states lie between the host's edges, so the cell's own gap is narrower.", "r²SCAN": 0.051, "TASK": 0.048, "LAK": 0.048}, {"member": "Si", "r²SCAN": -0.09, "TASK": -0.104, "LAK": -0.102}, {"member": "Ge", "note": "In LAK its carriers are neither clearly free nor clearly bound. In LAK a band edge isn't well defined. In r²SCAN and TASK it mixes so much with the band that its mass is rough.", "r²SCAN": -0.119, "TASK": -0.136}], "agreement": {"margin": 0.01, "all methods": {"on_each_member's_sign": {"agree": 4, "disagree": 0}, "on_each_pair's_order": {"agree": 6, "disagree": 0}}, "TASK against r²SCAN": {"on_each_member's_sign": {"agree": 4, "disagree": 0}, "on_each_pair's_order": {"agree": 6, "disagree": 0}, "mean_difference": -0.009, "mean_absolute_difference_as_percent_of_the_mean_size": 13.2, "mean_absolute_difference_in_changes_between_members_as_percent_of_their_mean_size": 9.5}, "LAK against r²SCAN": {"on_each_member's_sign": {"agree": 3, "disagree": 0}, "on_each_pair's_order": {"agree": 3, "disagree": 0}, "mean_difference": -0.006, "mean_absolute_difference_as_percent_of_the_mean_size": 11.7, "mean_absolute_difference_in_changes_between_members_as_percent_of_their_mean_size": 6.4}}}, {"quantity": "the Fermi level's depth into the valence band, in eV", "methods_and_checks": ["Plane-wave PAW calculations in VASP 6.6.1 (our patched build) of ordered supercells with the undoped lattice, on r²SCAN's structures (with rVV10 in a layered host), with no spin–orbit coupling. Our own script unfolds their bands onto the host's. The rise of the absorption edge, or of the Fermi level over the valence edge, missed our check: for 10 donors in oxides and GaN, HSE06's was always above the measured one, by a median of 0.24 eV, or 82%, and the meta-GGAs' by 0.23 to 0.29 eV. It had the right order in 39 of the 41 pairs of one lab's samples that differ by over 0.05 eV. Between two shapes of cell, for 120 donors and acceptors in r²SCAN, the dopant's effect on the Fermi level differed by a median of 0.006 eV (2% of its depth), and for one in ten by over 0.04 eV (9%). Its effect on the mass differed by under 4% of the mass for nine in ten."], "members": [{"member": "C", "r²SCAN": 0.134, "TASK": 0.142, "LAK": 0.128}, {"member": "Si", "r²SCAN": 0.128, "TASK": 0.135, "LAK": 0.12}, {"member": "Ge", "note": "In LAK its carriers are neither clearly free nor clearly bound. In LAK a band edge isn't well defined. In r²SCAN and TASK it mixes so much with the band that its mass is rough.", "r²SCAN": 0.126, "TASK": 0.131}], "agreement": {"margin": 0.03, "all methods": {"on_each_member's_sign": {"agree": 3, "disagree": 0}, "on_each_pair's_order": {"agree": 0, "disagree": 0, "too_close_to_tell": 3}}, "TASK against r²SCAN": {"on_each_member's_sign": {"agree": 3, "disagree": 0}, "on_each_pair's_order": {"agree": 0, "disagree": 0, "too_close_to_tell": 3}, "mean_difference": 0.00667, "mean_absolute_difference_as_percent_of_the_mean_size": 5.2, "mean_absolute_difference_in_changes_between_members_as_percent_of_their_mean_size": null}, "LAK against r²SCAN": {"on_each_member's_sign": {"agree": 2, "disagree": 0}, "on_each_pair's_order": {"agree": 0, "disagree": 0, "too_close_to_tell": 1}, "mean_difference": -0.007, "mean_absolute_difference_as_percent_of_the_mean_size": 5.3, "mean_absolute_difference_in_changes_between_members_as_percent_of_their_mean_size": null}}}, {"quantity": "the holes' optical mass, in free electron masses", "methods_and_checks": ["Plane-wave PAW calculations in VASP 6.6.1 (our patched build) of ordered supercells with the undoped lattice, on r²SCAN's structures (with rVV10 in a layered host), with no spin–orbit coupling. Our own script unfolds their bands onto the host's. The masses missed our check against measured plasma energies: for 10 pairs of host and dopant, HSE06's median error was 32%, and the meta-GGAs' 19 to 34%. In HSE06, Mo in In₂O₃ got no mass, and counts as a miss. P in Ge was within 1%, Sn in In₂O₃ about 10% too light, C in GaAs 45% too heavy, and Nb in SrTiO₃ 65% too light. Two labs' masses for Al in ZnO themselves differ by a factor of 1.8. Between two shapes of cell, for 120 donors and acceptors in r²SCAN, the dopant's effect on the Fermi level differed by a median of 0.006 eV (2% of its depth), and for one in ten by over 0.04 eV (9%). Its effect on the mass differed by under 4% of the mass for nine in ten."], "members": [{"member": "C", "r²SCAN": 0.439, "TASK": 0.422, "LAK": 0.473}, {"member": "Si", "r²SCAN": 0.47, "TASK": 0.455, "LAK": 0.521}, {"member": "Ge", "note": "In LAK its carriers are neither clearly free nor clearly bound. In LAK a band edge isn't well defined. In r²SCAN and TASK it mixes so much with the band that its mass is rough.", "r²SCAN": 0.488, "TASK": 0.478}], "agreement": {"margin": 0.04, "all methods": {"on_each_member's_sign": {"agree": 3, "disagree": 0}, "on_each_pair's_order": {"agree": 1, "disagree": 0, "too_close_to_tell": 2}}, "TASK against r²SCAN": {"on_each_member's_sign": {"agree": 3, "disagree": 0}, "on_each_pair's_order": {"agree": 1, "disagree": 0, "too_close_to_tell": 2}, "mean_difference": -0.014, "mean_absolute_difference_as_percent_of_the_mean_size": 3.0, "mean_absolute_difference_in_changes_between_members_as_percent_of_their_mean_size": null}, "LAK against r²SCAN": {"on_each_member's_sign": {"agree": 2, "disagree": 0}, "on_each_pair's_order": {"agree": 0, "disagree": 0, "too_close_to_tell": 1}, "mean_difference": 0.0425, "mean_absolute_difference_as_percent_of_the_mean_size": 9.4, "mean_absolute_difference_in_changes_between_members_as_percent_of_their_mean_size": null}}}, {"quantity": "the holes' optical mass over that of the undoped host's rigid bands with as many, less one, in %", "methods_and_checks": ["Plane-wave PAW calculations in VASP 6.6.1 (our patched build) of ordered supercells with the undoped lattice, on r²SCAN's structures (with rVV10 in a layered host), with no spin–orbit coupling. Our own script unfolds their bands onto the host's. Between two shapes of cell, for 120 donors and acceptors in r²SCAN, the dopant's effect on the Fermi level differed by a median of 0.006 eV (2% of its depth), and for one in ten by over 0.04 eV (9%). Its effect on the mass differed by under 4% of the mass for nine in ten."], "members": [{"member": "C", "r²SCAN": 2.0, "TASK": 2.0, "LAK": 2.0}, {"member": "Si", "r²SCAN": 9.0, "TASK": 10.0, "LAK": 12.0}, {"member": "Ge", "note": "In LAK its carriers are neither clearly free nor clearly bound. In LAK a band edge isn't well defined. In r²SCAN and TASK it mixes so much with the band that its mass is rough.", "r²SCAN": 13.0, "TASK": 15.0}], "agreement": {"margin": 8.0, "all methods": {"on_each_member's_sign": {"agree": 2, "disagree": 0, "too_close_to_tell": 1}, "on_each_pair's_order": {"agree": 1, "disagree": 0, "too_close_to_tell": 2}}, "TASK against r²SCAN": {"on_each_member's_sign": {"agree": 2, "disagree": 0, "too_close_to_tell": 1}, "on_each_pair's_order": {"agree": 1, "disagree": 0, "too_close_to_tell": 2}, "mean_difference": 1.0, "mean_absolute_difference_as_percent_of_the_mean_size": null, "mean_absolute_difference_in_changes_between_members_as_percent_of_their_mean_size": null}, "LAK against r²SCAN": {"on_each_member's_sign": {"agree": 1, "disagree": 0, "too_close_to_tell": 1}, "on_each_pair's_order": {"agree": 0, "disagree": 0, "too_close_to_tell": 1}, "mean_difference": 1.5, "mean_absolute_difference_as_percent_of_the_mean_size": null, "mean_absolute_difference_in_changes_between_members_as_percent_of_their_mean_size": null}}}, {"quantity": "the lattice's mean linear strain over the dopants' density, in Å³", "methods_and_checks": ["r²SCAN in VASP 6.6.1 (our patched build): the stress of an ordered supercell, relaxed at the undoped lattice, over the host's stiffness. Against measured lattices, for 17 dopants in Si, Ge, diamond, GaAs, GaSb and two oxides, the median error in the strain over the dopants' density was 0.25 Å³, or 9%, with every sign right, which passed our check. In those oxides, Nb's in SrTiO₃ was 1% too large, and Sn's in In₂O₃ 37% too small. It has no layered host."], "members": [{"member": "C", "r²SCAN": -6.51}, {"member": "O", "note": "In TASK it has a moment. In TASK other states lie between the host's edges, so the cell's own gap is narrower.", "r²SCAN": -5.13}, {"member": "Si", "r²SCAN": 1.19}, {"member": "Ge", "note": "In LAK its carriers are neither clearly free nor clearly bound. In LAK a band edge isn't well defined. In r²SCAN and TASK it mixes so much with the band that its mass is rough.", "r²SCAN": 1.86}]}, {"quantity": "the scattering potential for electrons, in eV Å³", "methods_and_checks": ["Plane-wave PAW calculations in VASP 6.6.1 (our patched build) of ordered supercells with the undoped lattice, on r²SCAN's structures (with rVV10 in a layered host), with no spin–orbit coupling. Our own script unfolds their bands onto the host's. The array folds host states near the conduction edge onto each other, and the dopant's self-consistent potential mixes them. The scattering potential is the root-mean-square matrix element between those that first become nearly level, about 0.03 eV from the edge and 1.15 Å⁻¹ apart, times the cell's volume. Where a second band is nearly level at the same wavevector, the mean includes the element with it too, which may be zero by symmetry. In the Born approximation the rate of scattering between them goes as its square. It isn't a mobility, and says nothing of scattering between other states. It's left out where the dopant mixes them strongly with further levels. It hasn't been checked against measurements."], "members": [{"member": "O", "note": "In TASK it has a moment. In TASK other states lie between the host's edges, so the cell's own gap is narrower.", "r²SCAN": 37.0, "TASK": 38.0, "LAK": 40.0}, {"member": "Te", "r²SCAN": 130.0, "TASK": 160.0, "LAK": 120.0}], "agreement": {"margin": 10.0, "all methods": {"on_each_member's_sign": {"agree": 2, "disagree": 0}, "on_each_pair's_order": {"agree": 1, "disagree": 0}}, "TASK against r²SCAN": {"on_each_member's_sign": {"agree": 2, "disagree": 0}, "on_each_pair's_order": {"agree": 1, "disagree": 0}, "mean_difference": 15.5, "mean_absolute_difference_as_percent_of_the_mean_size": 18.6, "mean_absolute_difference_in_changes_between_members_as_percent_of_their_mean_size": 31.2}, "LAK against r²SCAN": {"on_each_member's_sign": {"agree": 2, "disagree": 0}, "on_each_pair's_order": {"agree": 1, "disagree": 0}, "mean_difference": -3.5, "mean_absolute_difference_as_percent_of_the_mean_size": 7.8, "mean_absolute_difference_in_changes_between_members_as_percent_of_their_mean_size": 14.0}}}, {"quantity": "the Fermi level's depth into the conduction band, in eV", "methods_and_checks": ["Plane-wave PAW calculations in VASP 6.6.1 (our patched build) of ordered supercells with the undoped lattice, on r²SCAN's structures (with rVV10 in a layered host), with no spin–orbit coupling. Our own script unfolds their bands onto the host's. The rise of the absorption edge, or of the Fermi level over the valence edge, missed our check: for 10 donors in oxides and GaN, HSE06's was always above the measured one, by a median of 0.24 eV, or 82%, and the meta-GGAs' by 0.23 to 0.29 eV. It had the right order in 39 of the 41 pairs of one lab's samples that differ by over 0.05 eV. Between two shapes of cell, for 120 donors and acceptors in r²SCAN, the dopant's effect on the Fermi level differed by a median of 0.006 eV (2% of its depth), and for one in ten by over 0.04 eV (9%). Its effect on the mass differed by under 4% of the mass for nine in ten."], "members": [{"member": "S", "r²SCAN": 0.133, "TASK": 0.14, "LAK": 0.129}, {"member": "Se", "r²SCAN": 0.135, "TASK": 0.142, "LAK": 0.132}, {"member": "Te", "r²SCAN": 0.138, "TASK": 0.145, "LAK": 0.135}], "agreement": {"margin": 0.03, "all methods": {"on_each_member's_sign": {"agree": 3, "disagree": 0}, "on_each_pair's_order": {"agree": 0, "disagree": 0, "too_close_to_tell": 3}}, "TASK against r²SCAN": {"on_each_member's_sign": {"agree": 3, "disagree": 0}, "on_each_pair's_order": {"agree": 0, "disagree": 0, "too_close_to_tell": 3}, "mean_difference": 0.007, "mean_absolute_difference_as_percent_of_the_mean_size": 5.2, "mean_absolute_difference_in_changes_between_members_as_percent_of_their_mean_size": null}, "LAK against r²SCAN": {"on_each_member's_sign": {"agree": 3, "disagree": 0}, "on_each_pair's_order": {"agree": 0, "disagree": 0, "too_close_to_tell": 3}, "mean_difference": -0.00333, "mean_absolute_difference_as_percent_of_the_mean_size": 2.5, "mean_absolute_difference_in_changes_between_members_as_percent_of_their_mean_size": null}}}, {"quantity": "the electrons' optical mass, in free electron masses", "methods_and_checks": ["Plane-wave PAW calculations in VASP 6.6.1 (our patched build) of ordered supercells with the undoped lattice, on r²SCAN's structures (with rVV10 in a layered host), with no spin–orbit coupling. Our own script unfolds their bands onto the host's. The masses missed our check against measured plasma energies: for 10 pairs of host and dopant, HSE06's median error was 32%, and the meta-GGAs' 19 to 34%. In HSE06, Mo in In₂O₃ got no mass, and counts as a miss. P in Ge was within 1%, Sn in In₂O₃ about 10% too light, C in GaAs 45% too heavy, and Nb in SrTiO₃ 65% too light. Two labs' masses for Al in ZnO themselves differ by a factor of 1.8. Between two shapes of cell, for 120 donors and acceptors in r²SCAN, the dopant's effect on the Fermi level differed by a median of 0.006 eV (2% of its depth), and for one in ten by over 0.04 eV (9%). Its effect on the mass differed by under 4% of the mass for nine in ten."], "members": [{"member": "S", "r²SCAN": 0.393, "TASK": 0.357, "LAK": 0.399}, {"member": "Se", "r²SCAN": 0.39, "TASK": 0.353, "LAK": 0.396}, {"member": "Te", "r²SCAN": 0.392, "TASK": 0.354, "LAK": 0.396}], "agreement": {"margin": 0.03, "all methods": {"on_each_member's_sign": {"agree": 3, "disagree": 0}, "on_each_pair's_order": {"agree": 0, "disagree": 0, "too_close_to_tell": 3}}, "TASK against r²SCAN": {"on_each_member's_sign": {"agree": 3, "disagree": 0}, "on_each_pair's_order": {"agree": 0, "disagree": 0, "too_close_to_tell": 3}, "mean_difference": -0.037, "mean_absolute_difference_as_percent_of_the_mean_size": 9.4, "mean_absolute_difference_in_changes_between_members_as_percent_of_their_mean_size": null}, "LAK against r²SCAN": {"on_each_member's_sign": {"agree": 3, "disagree": 0}, "on_each_pair's_order": {"agree": 0, "disagree": 0, "too_close_to_tell": 3}, "mean_difference": 0.00533, "mean_absolute_difference_as_percent_of_the_mean_size": 1.4, "mean_absolute_difference_in_changes_between_members_as_percent_of_their_mean_size": null}}}, {"quantity": "the electrons' optical mass over that of the undoped host's rigid bands with as many, less one, in %", "methods_and_checks": ["Plane-wave PAW calculations in VASP 6.6.1 (our patched build) of ordered supercells with the undoped lattice, on r²SCAN's structures (with rVV10 in a layered host), with no spin–orbit coupling. Our own script unfolds their bands onto the host's. Between two shapes of cell, for 120 donors and acceptors in r²SCAN, the dopant's effect on the Fermi level differed by a median of 0.006 eV (2% of its depth), and for one in ten by over 0.04 eV (9%). Its effect on the mass differed by under 4% of the mass for nine in ten."], "members": [{"member": "S", "r²SCAN": 0.0, "TASK": 1.0, "LAK": 1.0}, {"member": "Se", "r²SCAN": -1.0, "TASK": 0.0, "LAK": 0.0}, {"member": "Te", "r²SCAN": 0.0, "TASK": 1.0, "LAK": 0.0}], "agreement": {"margin": 8.0, "all methods": {"on_each_member's_sign": {"agree": 0, "disagree": 0, "too_close_to_tell": 3}, "on_each_pair's_order": {"agree": 0, "disagree": 0, "too_close_to_tell": 3}}, "TASK against r²SCAN": {"on_each_member's_sign": {"agree": 0, "disagree": 0, "too_close_to_tell": 3}, "on_each_pair's_order": {"agree": 0, "disagree": 0, "too_close_to_tell": 3}, "mean_difference": 1.0, "mean_absolute_difference_as_percent_of_the_mean_size": null, "mean_absolute_difference_in_changes_between_members_as_percent_of_their_mean_size": null}, "LAK against r²SCAN": {"on_each_member's_sign": {"agree": 0, "disagree": 0, "too_close_to_tell": 3}, "on_each_pair's_order": {"agree": 0, "disagree": 0, "too_close_to_tell": 3}, "mean_difference": 0.667, "mean_absolute_difference_as_percent_of_the_mean_size": null, "mean_absolute_difference_in_changes_between_members_as_percent_of_their_mean_size": null}}}]}